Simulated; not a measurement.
{"formula": "KHF", "space_group": "C2/m", "property": "refractive index and optical absorption", "method": {"name": "r²SCAN+rVV10 by independent particles, moved to HSE06's gap, without excitons, local fields, phonons or spin–orbit coupling", "program": "dft", "known_error": "In our tests on 54 crystals with direct gaps over 1.2 eV, it missed the refractive index measured below the gap by 3% on average, while Abbe numbers were about a quarter too high, and absorption near the edge was often only half the measured."}, "notes": ["The onsets rest on HSE06's gap, which is too narrow in such halides, and leave out excitons, which lower a real edge and so take back part of that error. In our tests on five, that gap lay from 1.5 eV under the measured edge of absorption to 0.3 above it.", "Coordinates of k are in the reciprocal axes of the conventional cell.", "The remaining notes are on the crystal's structure and ground state.", "The gap in r²SCAN+rVV10 is typically 20 to 30% too narrow, by our tests."], "values": {"refractive_index_at_long_wavelengths": 1.36, "electronic_permittivity": 1.84, "refractive_index_at_589_nm": 1.36, "refractive_index_at_589_nm_by_polarisation": {"at 28° from c": 1.35, "along b": 1.35, "at 27° from a": 1.39}, "birefringence_at_long_wavelengths": 0.036, "birefringence_at_589_nm": 0.038, "abbe_number": 89, "onset_of_direct_absorption_at_1_per_μm_eV": 8.25, "onset_above_band_gap_eV": 0.19, "onset_of_direct_absorption_at_10_per_μm_eV": 8.67, "direct_absorption_at_589_nm_per_μm": 0, "efficiency_of_an_ideal_solar_cell_0.5_μm_thick_by_direct_absorption_percent": 0.0}, "structure": {"cell": {"a": 14.915, "b": 3.658, "c": 3.694, "beta": 88.38}, "sites": [["K", "4i", 0.1599, 0, 0.2594], ["H", "4i", 0.4796, 0, 0.4421], ["F", "4i", 0.3347, 0, 0.2387]], "relaxed_in": "r²SCAN+rVV10", "starting_structure": "a calculated one from the Alexandria database"}, "ground_state": {"method": "r²SCAN+rVV10", "program": "dft", "energy_above_hull_meV_per_atom": 50, "magnetic_order": "none"}, "notes_on_the_results": {"notes": ["Every transition is moved up by 1.38 eV, which makes the least direct gap 8.24 eV, as in HSE06. The band gap in HSE06 is 8.06 eV, and without phonons nothing is absorbed between the two.", "The transition across r²SCAN+rVV10's least direct gap, at the zone-boundary point k = (0, 0, 0.5), is weak: its Kane energy 2|p|²/m is 0.77 eV, as a mean over polarisations. No transition at that point up to 3.0 eV higher has a mean Kane energy of 1 eV.", "Some polarisation reaches 1 per μm at 8.24 eV, and at 8.58 eV all of them do, a spread of 0.34 eV. The first polarisation lies at 17° from a and the last at 21° from c, 88° apart.", "Up to 15 eV, the mean ε₂, smoothed by 0.1 eV, has peaks of 1.1 at 9.0 eV, 1.1 at 11.1 eV, 1.2 at 11.7 eV and 1.1 at 13.1 eV."]}, "run_times": {"this_property": ["HSE06 single point with band energies (6 atoms, 60 k-points, bands at 6 k-points): 9 s on 16 vCPUs (Intel Xeon).", "r²SCAN+rVV10 single point with independent-particle optics (6 atoms, 160 k-points, 80-point k-mesh for the optics, 42 bands, k·p interpolation between the k-points): 50 s on 4 vCPUs (Intel Xeon).", "r²SCAN+rVV10 single point with independent-particle optics (6 atoms, 160 k-points, 1 k-point for the optics, 16 empty bands): 21 s on 4 vCPUs (Intel Xeon).", "Together these used 7.1 vCPU-minutes."]}}